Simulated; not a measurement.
{"subject": "A step of wet etching: the In–O bond of [In(OH)₃–OSi(OH)₃]⁻, attacked in water by H₃PO₄, with 3 further water molecules", "context": "The cluster is a free molecule that stands for one site of a silicate of In, with no lattice to hold it. A metal starts with at most four neighbours here, fewer than it has in many solids, and so may react far more easily than its film. Its levels include its uptake of water, which is taken to be fast, so they aren't like for like with a nonmetal's. It can take up only the case's own few waters, which it shares with any second metal, so it may still have too few. The etchant is met in hot phosphoric acid. Clusters and etchants are crossed systematically, so this needn't be a workable etch, and one step's rate isn't a film's etch rate.", "cluster_smiles": "O[Si](O)(O)[O:2][In-:1]([OH])([OH])[OH]", "etchant_smiles": "[OH:3]P(O)(O)=O", "numbered_atoms": "1 is the centre, 2 leaves it, and 3 or an atom like it attacks. Protons on N, O, S and halogens are free to move, so the names are of the starting forms.", "total_charge": -1, "method": {"search": "A learned potential (OrbMol-v2), with a correction for the solvent that we fitted to DFT, searched at random for the complexes, intermediates and saddles, with protons passing directly or by way of the other molecules. It kept only paths on which the named etchant breaks the named bond, though a water may bind the centre too, and which leave the cluster's other bonds whole. So an attack by another of the molecules, on another bond or on a capping group may be faster. It also left out structures with a further bridge to a metal, which can be much lower. Most of that search ran on a quicker network that we taught to copy the potential, which then refined the lowest. A second search tried more of the waters on each metal, and other ways of sharing them and their protons, at the minima and saddles of the likelier paths, and a third did so again at those that then seemed to decide the barrier. DFT converged those that seemed clearly lower, and ωB97M-V chose among them. B3LYP-D4 binds each of a metal's ligands about 10 kJ/mol more weakly than ωB97M-V. That, and its liking for H₃O⁺, were then allowed for in choosing those forms, the paths and the side wells. All structures are closed shells, so no path by way of radicals, or of the solid's own electrons and holes, was searched.", "structures_and_vibrations": "B3LYP-D4 in PySCF, in a C-PCM continuum of water with SMD's radii (but at least 2 Å for metals), then converged the lowest candidates, followed each saddle downhill to both its ends by relaxations in short steps, and gave the vibrations, by differences of its forces. Its basis is def2-SVP on H to F, and def2-TZVP on heavier atoms without the main groups' f functions, with diffuse functions on N, chalcogens and halogens. Every structure, vibration and energy here is from DFT or beyond. ", "energies": "Final energies are single points by PySCF, in the def2-TZVPD basis with density fitting, in SMD's continuum of water at 25 °C, with SMD18's radii for Br and I and at least 2 Å for each metal. Elements past Kr have def2's scalar-relativistic core potentials, and there is no other relativity, no spin–orbit coupling and no counterpoise correction. The second continuum is C-PCM, with 1.2 times the van der Waals radii (1.32 Å for H, and at least 2.4 Å for metals) and no surface tensions. The values in a vacuum are on the same structures. There most ions with two or more negative charges don't bind their last electrons, which only the basis holds in. CCSD(T) is a composite estimate of its basis limit in a vacuum, with ωB97M-V's solvation energy added: Hartree–Fock in quadruple zeta, MP2's correlation extrapolated from triple and quadruple zeta (both by PySCF), and Psi4's DLPNO-CCSD(T) less its local MP2 in triple zeta, with its normal cut-offs, but for a tight one on pairs and looser ones on triples. The bases are jun-cc-pV(n+d)Z for H, B to F and Al to Cl, cc-pwCVnZ for the d block, and aug-cc-pwCVnZ less its highest diffuse shell for the heavier p block, with core potentials from Cu on. The d block's outer cores and the heavier p block's d shells are correlated, and other cores are frozen. On 14 small reactions of ours, the local approximation was 0.014 eV (0.6% of their mean size) from canonical CCSD(T) on average, and at most 0.04 eV (3%), and bound every complex a little too weakly.", "charges_and_bond_orders": "Charges, Wiberg's bond orders (both in intrinsic atomic orbitals) and frontier levels are ωB97M-V's in SMD. Atoms are numbered by their lines in that point's own structure, and angles are in degrees.", "free_energies": "A free energy adds to each method's energy the zero-point and thermal terms of a rigid rotor and harmonic oscillator, with Grimme's free-rotor entropy for soft modes, at 1 mol/L. Each state is the lowest arrangement that was found for it, with no symmetry number or entropy of conformers, so values are for one bond. Changes of conformer and of hydrogen bonds, the moves of protons away from an intermediate's centre or within the reactants' and products' complexes, and a metal's uptake of water are all taken to be fast.", "barriers_and_rates": "The barrier is the largest rise in free energy along the path, from the separate reactants, their complex, or any intermediate that is reached before that rise's top. B3LYP-D4, with estimated thermal terms, judges which minima off the path are so reached. But where such a minimum seemed deep enough to raise the barrier, and its way in lay within about 30 kJ/mol of that top, ωB97M-V at 25 °C settles it for all methods. Every method's barrier is along the path that is lowest by ωB97M-V, which needn't be its own lowest. Rates are Eyring's, with no tunnelling or recrossing. The continuum is that of pure water at 25 °C at every temperature, which is a rough stand-in for a hot or concentrated bath, and its own entropy is counted in the energy. Bringing molecules together costs a gas's entropy here, so a barrier from the separate reactants probably grows too fast with temperature, by roughly 15 kJ/mol in 100 K, and these rates give no reliable activation energy."}, "known_errors": "These calculations missed their check against measurements, in every method. On 31 measured rates of molecules in water, ωB97M-V's barriers are 13 kJ/mol (17%) off on average, which is over a hundredfold in rate. It orders 49 of 53 clearly different pairs of molecules' rates rightly, but its differences are about as far off as the measured ones are large. Against 19 etch rates of Si, Ge and their compounds, each taken as one site's barrier, it's 27 kJ/mol (30%) off, and orders only 16 of 21 clear pairs rightly, so it doesn't predict selectivities. Its 22 activation energies are 30 kJ/mol (51%) too low on average. No molecule tested an oxidation, fluoride's attack on Si, or any bond of Si or Ge but Si–O, and nothing tested HfO₂, ZrO₂, a low-k film or any III–V compound but AlN. For metals, ωB97M-V's barriers are 15 kJ/mol (29%) too low on average for eight exchanges on dissolved Al and Ga. Against nine etch rates of metals' oxides they are 44 (54%) too low, and order only 8 of 14 clear pairs rightly. In our own tests, three new searches in place of the one, with an earlier and less thorough way of following them up, moved 102 barriers by 4 kJ/mol (6%) on average, 13 of them by over 10, and by at most 26. Converging and vibrating the structures again in a triple-zeta basis on every atom moved 21 smaller cases' barriers by 1.2 kJ/mol (1.4%) on average, and by at most 4. The forces leave out the grid's response. Adding it, on a finer grid, moved 34 structures' free energies by 0.3 kJ/mol on average (0.4% of a typical barrier), and by at most 3.", "separate_reactants": {"about": "The zero of every level is the cluster alone at 1 mol/L, and the etchant together with its waters at 1 mol/L, each in the continuum. Its metal has taken up no more water there, so the other levels include any that it then binds.", "cluster": {"centre": "In6", "centre's_charge": 1.62, "centre's_neighbours": [{"atoms": "In6–O5", "group": "O(Si), which leaves", "length_ang": 2.09, "bond_order": 0.47, "charge": -1.09, "hydrogen_bonds_accepted": 0}, {"atoms": "In6–O7", "group": "OH", "length_ang": 2.064, "bond_order": 0.58, "charge": -1.01, "hydrogen_bonds_accepted": 0, "angle_from_the_leaving_atom": 111}, {"atoms": "In6–O8", "group": "OH", "length_ang": 2.096, "bond_order": 0.5, "charge": -0.96, "hydrogen_bonds_accepted": 1, "angle_from_the_leaving_atom": 98}, {"atoms": "In6–O9", "group": "OH", "length_ang": 2.063, "bond_order": 0.58, "charge": -1.01, "hydrogen_bonds_accepted": 0, "angle_from_the_leaving_atom": 105}], "highest_filled_eV": -10.406, "lowest_empty_eV": 0.214}, "etchant_with_its_waters": {"molecules": "H₃PO₄ + 3 H₂O", "highest_filled_eV": -11.023, "imaginary_modes_counted_as_real_per_cm": ["14i"]}}, "mechanism": "binding first: the metal takes a new group, beside its waters or in place of one, and the bond breaks afterwards", "lowest_path_found": [{"point": "the reactants' complex", "molecules": "InSiH₁₁O₉ + H₂PO₄⁻ + H₂O", "free_energy_at_25_C_kJ_per_mol": {"ωB97M-V": -59.6, "PBE0-D3(BJ)": -57.6, "r²SCAN-D4": -74.8, "LC-ωPBE-D3(BJ)": -57.5, "ωB97M-V in C-PCM": -60.9}, "energy_without_thermal_terms_by_ωB97M-V_kJ_per_mol": -148.3, "centre": "In6", "centre's_charge": 1.57, "centre's_neighbours": [{"atoms": "In6–O5", "group": "O(Si), which leaves", "length_ang": 2.185, "bond_order": 0.36, "charge": -1.03, "hydrogen_bonds_accepted": 2}, {"atoms": "In6–O8", "group": "OH₂", "length_ang": 2.337, "bond_order": 0.24, "charge": -0.71, "hydrogen_bonds_accepted": 0, "angle_from_the_leaving_atom": 177}, {"atoms": "In6–O9", "group": "OH", "length_ang": 2.094, "bond_order": 0.49, "charge": -0.91, "hydrogen_bonds_accepted": 1, "angle_from_the_leaving_atom": 97}, {"atoms": "In6–O15", "group": "OH₂", "length_ang": 2.289, "bond_order": 0.27, "charge": -0.74, "hydrogen_bonds_accepted": 0, "angle_from_the_leaving_atom": 91}, {"atoms": "In6–O16", "group": "OH", "length_ang": 2.099, "bond_order": 0.5, "charge": -0.94, "hydrogen_bonds_accepted": 1, "angle_from_the_leaving_atom": 92}, {"atoms": "In6–O17", "group": "OH₂", "length_ang": 2.268, "bond_order": 0.29, "charge": -0.74, "hydrogen_bonds_accepted": 0, "angle_from_the_leaving_atom": 93}]}, {"point": "saddle 1", "what": "Between the two ends of its descents, In6–O10 forms and In6–O16 breaks.", "unstable_mode_per_cm": "61i", "that_mode_mostly_changes": ["In6–O16"], "free_energy_at_25_C_kJ_per_mol": {"ωB97M-V": -43.9, "PBE0-D3(BJ)": -33.2, "r²SCAN-D4": -53.8, "LC-ωPBE-D3(BJ)": -35.0, "ωB97M-V in C-PCM": -56.8}, "energy_without_thermal_terms_by_ωB97M-V_kJ_per_mol": -127.3, "centre": "In6", "centre's_charge": 1.52, "centre's_neighbours": [{"atoms": "In6–O5", "group": "O(Si), which leaves", "length_ang": 2.113, "bond_order": 0.44, "charge": -1.04, "hydrogen_bonds_accepted": 1}, {"atoms": "In6–O7", "group": "OH", "length_ang": 2.18, "bond_order": 0.39, "charge": -0.88, "hydrogen_bonds_accepted": 2, "angle_from_the_leaving_atom": 91}, {"atoms": "In6–O8", "group": "OH", "length_ang": 2.1, "bond_order": 0.5, "charge": -0.93, "hydrogen_bonds_accepted": 1, "angle_from_the_leaving_atom": 176}, {"atoms": "In6–O10", "group": "O(P)", "length_ang": 2.342, "bond_order": 0.27, "charge": -1.02, "hydrogen_bonds_accepted": 1, "angle_from_the_leaving_atom": 88}, {"atoms": "In6–O15", "group": "OH₂", "length_ang": 2.41, "bond_order": 0.21, "charge": -0.73, "hydrogen_bonds_accepted": 0, "angle_from_the_leaving_atom": 87}, {"atoms": "In6–O16", "group": "OH₂", "length_ang": 2.743, "bond_order": 0.12, "charge": -0.74, "hydrogen_bonds_accepted": 0, "angle_from_the_leaving_atom": 94}, {"atoms": "In6–O17", "group": "OH₂", "length_ang": 2.303, "bond_order": 0.27, "charge": -0.74, "hydrogen_bonds_accepted": 0, "angle_from_the_leaving_atom": 88}]}, {"point": "intermediate 1", "what": "an intermediate with the bond whole, and a new group other than water on the metal", "molecules": "InSiH₁₁PO₁₂⁻ + 2 H₂O", "free_energy_at_25_C_kJ_per_mol": {"ωB97M-V": -73.7, "PBE0-D3(BJ)": -67.8, "r²SCAN-D4": -83.5, "LC-ωPBE-D3(BJ)": -70.4, "ωB97M-V in C-PCM": -76.3}, "energy_without_thermal_terms_by_ωB97M-V_kJ_per_mol": -163.9, "centre": "In6", "centre's_charge": 1.55, "centre's_neighbours": [{"atoms": "In6–O5", "group": "O(Si), which leaves", "length_ang": 2.129, "bond_order": 0.42, "charge": -1.05, "hydrogen_bonds_accepted": 1}, {"atoms": "In6–O8", "group": "OH₂", "length_ang": 2.274, "bond_order": 0.28, "charge": -0.74, "hydrogen_bonds_accepted": 0, "angle_from_the_leaving_atom": 91}, {"atoms": "In6–O9", "group": "OH₂", "length_ang": 2.271, "bond_order": 0.28, "charge": -0.74, "hydrogen_bonds_accepted": 0, "angle_from_the_leaving_atom": 88}, {"atoms": "In6–O10", "group": "O(P)", "length_ang": 2.139, "bond_order": 0.42, "charge": -1.05, "hydrogen_bonds_accepted": 0, "angle_from_the_leaving_atom": 102}, {"atoms": "In6–O15", "group": "OH", "length_ang": 2.093, "bond_order": 0.5, "charge": -0.95, "hydrogen_bonds_accepted": 1, "angle_from_the_leaving_atom": 95}, {"atoms": "In6–O17", "group": "OH₂", "length_ang": 2.307, "bond_order": 0.25, "charge": -0.71, "hydrogen_bonds_accepted": 0, "angle_from_the_leaving_atom": 169}], "imaginary_modes_counted_as_real_per_cm": ["104i"]}, {"point": "saddle 2", "what": "Between the two ends of its descents, H25 moves from O12 to O5.", "unstable_mode_per_cm": "701i", "that_mode_mostly_changes": ["O12–H25", "O5–H25"], "free_energy_at_25_C_kJ_per_mol": {"ωB97M-V": -63.5, "PBE0-D3(BJ)": -62.4, "r²SCAN-D4": -81.4, "LC-ωPBE-D3(BJ)": -61.0, "ωB97M-V in C-PCM": -74.1}, "energy_without_thermal_terms_by_ωB97M-V_kJ_per_mol": -145.2, "note": "By ωB97M-V, with the thermal terms, it lies under a neighbouring minimum, and so is no barrier from that side.", "centre": "In6", "centre's_charge": 1.55, "centre's_neighbours": [{"atoms": "In6–O5", "group": "OH(Si), which leaves", "length_ang": 2.253, "bond_order": 0.3, "charge": -0.96, "hydrogen_bonds_accepted": 0}, {"atoms": "In6–O7", "group": "OH", "length_ang": 2.1, "bond_order": 0.5, "charge": -0.94, "hydrogen_bonds_accepted": 1, "angle_from_the_leaving_atom": 90}, {"atoms": "In6–O8", "group": "OH", "length_ang": 2.143, "bond_order": 0.43, "charge": -0.9, "hydrogen_bonds_accepted": 2, "angle_from_the_leaving_atom": 92}, {"atoms": "In6–O13", "group": "O(P)", "length_ang": 2.171, "bond_order": 0.39, "charge": -1.05, "hydrogen_bonds_accepted": 0, "angle_from_the_leaving_atom": 89}, {"atoms": "In6–O16", "group": "OH₂", "length_ang": 2.276, "bond_order": 0.28, "charge": -0.74, "hydrogen_bonds_accepted": 0, "angle_from_the_leaving_atom": 174}, {"atoms": "In6–O17", "group": "OH₂", "length_ang": 2.292, "bond_order": 0.27, "charge": -0.73, "hydrogen_bonds_accepted": 0, "angle_from_the_leaving_atom": 88}], "other_changing_bonds": [{"atoms": "O5–H25", "length_ang": 1.182, "bond_order": 0.43}, {"atoms": "O12–H25", "length_ang": 1.239, "bond_order": 0.39}]}, {"point": "intermediate 2", "what": "an intermediate with the bond whole, and a new group other than water on the metal", "molecules": "InSiH₁₁PO₁₂⁻ + 2 H₂O", "free_energy_at_25_C_kJ_per_mol": {"ωB97M-V": -62.4, "PBE0-D3(BJ)": -58.7, "r²SCAN-D4": -75.7, "LC-ωPBE-D3(BJ)": -59.2, "ωB97M-V in C-PCM": -73.7}, "energy_without_thermal_terms_by_ωB97M-V_kJ_per_mol": -143.3, "centre": "In6", "centre's_charge": 1.55, "centre's_neighbours": [{"atoms": "In6–O5", "group": "OH(Si), which leaves", "length_ang": 2.285, "bond_order": 0.26, "charge": -0.92, "hydrogen_bonds_accepted": 0}, {"atoms": "In6–O7", "group": "OH₂", "length_ang": 2.305, "bond_order": 0.26, "charge": -0.73, "hydrogen_bonds_accepted": 0, "angle_from_the_leaving_atom": 90}, {"atoms": "In6–O8", "group": "OH₂", "length_ang": 2.305, "bond_order": 0.25, "charge": -0.71, "hydrogen_bonds_accepted": 0, "angle_from_the_leaving_atom": 171}, {"atoms": "In6–O9", "group": "OH", "length_ang": 2.099, "bond_order": 0.51, "charge": -0.95, "hydrogen_bonds_accepted": 1, "angle_from_the_leaving_atom": 94}, {"atoms": "In6–O10", "group": "O(P)", "length_ang": 2.126, "bond_order": 0.42, "charge": -1.05, "hydrogen_bonds_accepted": 0, "angle_from_the_leaving_atom": 87}, {"atoms": "In6–O16", "group": "OH", "length_ang": 2.108, "bond_order": 0.49, "charge": -0.94, "hydrogen_bonds_accepted": 1, "angle_from_the_leaving_atom": 89}]}, {"point": "saddle 3", "what": "Between the two ends of its descents, In6–O5 breaks.", "unstable_mode_per_cm": "71i", "that_mode_mostly_changes": ["O5–In6"], "free_energy_at_25_C_kJ_per_mol": {"ωB97M-V": -33.0, "PBE0-D3(BJ)": -33.9, "r²SCAN-D4": -45.5, "LC-ωPBE-D3(BJ)": -31.3, "ωB97M-V in C-PCM": -32.2}, "energy_without_thermal_terms_by_ωB97M-V_kJ_per_mol": -122.5, "centre": "In6", "centre's_charge": 1.58, "centre's_neighbours": [{"atoms": "In6–O5", "group": "OH(Si), which leaves", "length_ang": 3.265, "bond_order": 0.06, "charge": -0.92, "hydrogen_bonds_accepted": 0}, {"atoms": "In6–O7", "group": "OH", "length_ang": 2.06, "bond_order": 0.6, "charge": -1.0, "hydrogen_bonds_accepted": 0, "angle_from_the_leaving_atom": 159}, {"atoms": "In6–O8", "group": "OH₂", "length_ang": 2.249, "bond_order": 0.3, "charge": -0.74, "hydrogen_bonds_accepted": 0, "angle_from_the_leaving_atom": 70}, {"atoms": "In6–O9", "group": "OH₂", "length_ang": 2.226, "bond_order": 0.31, "charge": -0.73, "hydrogen_bonds_accepted": 0, "angle_from_the_leaving_atom": 68}, {"atoms": "In6–O10", "group": "O(P)", "length_ang": 2.126, "bond_order": 0.44, "charge": -1.04, "hydrogen_bonds_accepted": 0, "angle_from_the_leaving_atom": 92}, {"atoms": "In6–O16", "group": "OH", "length_ang": 2.114, "bond_order": 0.45, "charge": -0.88, "hydrogen_bonds_accepted": 2, "angle_from_the_leaving_atom": 76}]}, {"point": "the products' complex", "molecules": "InH₉PO₉⁻ + SiH₄O₄ + H₂O", "free_energy_at_25_C_kJ_per_mol": {"ωB97M-V": -63.8, "PBE0-D3(BJ)": -58.6, "r²SCAN-D4": -77.2, "LC-ωPBE-D3(BJ)": -59.3, "ωB97M-V in C-PCM": -67.8}, "energy_without_thermal_terms_by_ωB97M-V_kJ_per_mol": -154.9, "centre": "In6", "centre's_charge": 1.56, "centre's_neighbours": [{"atoms": "In6–O5", "group": "OH(Si), which leaves", "length_ang": 3.741, "bond_order": 0, "charge": -0.92, "hydrogen_bonds_accepted": 1}, {"atoms": "In6–O7", "group": "OH", "length_ang": 2.073, "bond_order": 0.58, "charge": -1.0, "hydrogen_bonds_accepted": 0}, {"atoms": "In6–O8", "group": "OH₂", "length_ang": 2.289, "bond_order": 0.26, "charge": -0.73, "hydrogen_bonds_accepted": 0}, {"atoms": "In6–O9", "group": "OH₂", "length_ang": 2.261, "bond_order": 0.28, "charge": -0.74, "hydrogen_bonds_accepted": 0}, {"atoms": "In6–O10", "group": "O(P)", "length_ang": 2.176, "bond_order": 0.36, "charge": -1.02, "hydrogen_bonds_accepted": 1}, {"atoms": "In6–O16", "group": "OH", "length_ang": 2.138, "bond_order": 0.43, "charge": -0.89, "hydrogen_bonds_accepted": 2}, {"atoms": "In6–O17", "group": "OH₂", "length_ang": 2.329, "bond_order": 0.25, "charge": -0.74, "hydrogen_bonds_accepted": 0}]}], "barrier": {"at_25_C_kJ_per_mol": {"ωB97M-V": 40.7, "PBE0-D3(BJ)": 34.3, "r²SCAN-D4": 38.0, "LC-ωPBE-D3(BJ)": 39.1, "ωB97M-V in C-PCM": 48.7}, "range_over_the_methods_kJ_per_mol": 14.4, "that_range_as_percent_of_ωB97M-V's_barrier": 35, "by_ωB97M-V_it_runs": "from intermediate 1 to saddle 3", "its_parts_by_ωB97M-V_kJ_per_mol": {"energy_in_a_vacuum": 17.5, "the_continuum": 23.9, "zero_point_energy": -3.8, "thermal_enthalpy": -3.0, "minus_T_times_entropy": 6.0}, "the_same_rise_by_the_structures'_B3LYP-D4_kJ_per_mol": 35.6}, "rates": [{"celsius": 25, "barrier_by_ωB97M-V_kJ_per_mol": 40.7, "log10_of_the_rate_per_second_with_1_mol_per_L_of_etchant": {"ωB97M-V": 5.7, "PBE0-D3(BJ)": 6.8, "r²SCAN-D4": 6.1, "LC-ωPBE-D3(BJ)": 6.0, "ωB97M-V in C-PCM": 4.3}}, {"celsius": 80, "barrier_by_ωB97M-V_kJ_per_mol": 41.7, "log10_of_the_rate_per_second_with_1_mol_per_L_of_etchant": {"ωB97M-V": 6.7, "PBE0-D3(BJ)": 7.7, "r²SCAN-D4": 7.1, "LC-ωPBE-D3(BJ)": 6.9, "ωB97M-V in C-PCM": 5.5}}, {"celsius": 160, "barrier_by_ωB97M-V_kJ_per_mol": 43.4, "log10_of_the_rate_per_second_with_1_mol_per_L_of_etchant": {"ωB97M-V": 7.7, "PBE0-D3(BJ)": 8.5, "r²SCAN-D4": 8.0, "LC-ωPBE-D3(BJ)": 7.9, "ωB97M-V in C-PCM": 6.8}}], "another_path": {"mechanism": "binding first: the metal takes a new group, beside its waters or in place of one, and the bond breaks afterwards", "points": ["the reactants' complex", "saddle 1", "intermediate 1", {"point": "saddle 4", "what": "Between the two ends of its descents, In6–O5 breaks.", "unstable_mode_per_cm": "72i", "that_mode_mostly_changes": ["O5–In6"], "free_energy_at_25_C_kJ_per_mol": {"ωB97M-V": -29.9, "PBE0-D3(BJ)": -23.3, "r²SCAN-D4": -43.8, "LC-ωPBE-D3(BJ)": -23.1, "ωB97M-V in C-PCM": -34.8}, "energy_without_thermal_terms_by_ωB97M-V_kJ_per_mol": -123.5, "centre": "In6", "centre's_charge": 1.55, "centre's_neighbours": [{"atoms": "In6–O5", "group": "O(Si), which leaves", "length_ang": 2.793, "bond_order": 0.11, "charge": -1.05, "hydrogen_bonds_accepted": 2}, {"atoms": "In6–O8", "group": "OH", "length_ang": 2.075, "bond_order": 0.54, "charge": -0.93, "hydrogen_bonds_accepted": 1, "angle_from_the_leaving_atom": 87}, {"atoms": "In6–O9", "group": "OH₂", "length_ang": 2.353, "bond_order": 0.24, "charge": -0.76, "hydrogen_bonds_accepted": 0, "angle_from_the_leaving_atom": 58}, {"atoms": "In6–O14", "group": "O(P)", "length_ang": 2.089, "bond_order": 0.48, "charge": -1.04, "hydrogen_bonds_accepted": 0, "angle_from_the_leaving_atom": 82}, {"atoms": "In6–O15", "group": "OH₂", "length_ang": 2.303, "bond_order": 0.28, "charge": -0.76, "hydrogen_bonds_accepted": 0, "angle_from_the_leaving_atom": 75}, {"atoms": "In6–O16", "group": "OH₂", "length_ang": 2.323, "bond_order": 0.25, "charge": -0.71, "hydrogen_bonds_accepted": 0, "angle_from_the_leaving_atom": 132}, {"atoms": "In6–O17", "group": "OH₂", "length_ang": 2.285, "bond_order": 0.28, "charge": -0.74, "hydrogen_bonds_accepted": 0, "angle_from_the_leaving_atom": 153}]}, "the products' complex"], "barrier_at_25_C_kJ_per_mol": {"ωB97M-V": 43.8, "PBE0-D3(BJ)": 44.9, "r²SCAN-D4": 39.7, "LC-ωPBE-D3(BJ)": 47.3, "ωB97M-V in C-PCM": 46.1}}, "other_minima": [{"point": "intermediate 3", "what": "an intermediate with the bond whole, and a new group other than water on the metal", "molecules": "InSiH₉PO₁₁⁻ + 3 H₂O", "free_energy_at_25_C_kJ_per_mol": {"ωB97M-V": -71.9, "PBE0-D3(BJ)": -68.2, "r²SCAN-D4": -82.9, "LC-ωPBE-D3(BJ)": -67.5, "ωB97M-V in C-PCM": -80.9}, "energy_without_thermal_terms_by_ωB97M-V_kJ_per_mol": -161.4, "centre": "In6", "centre's_charge": 1.55, "centre's_neighbours": [{"atoms": "In6–O5", "group": "O(Si), which leaves", "length_ang": 2.18, "bond_order": 0.37, "charge": -1.03, "hydrogen_bonds_accepted": 2}, {"atoms": "In6–O7", "group": "OH₂", "length_ang": 2.261, "bond_order": 0.3, "charge": -0.73, "hydrogen_bonds_accepted": 0, "angle_from_the_leaving_atom": 177}, {"atoms": "In6–O8", "group": "OH", "length_ang": 2.092, "bond_order": 0.52, "charge": -0.95, "hydrogen_bonds_accepted": 1, "angle_from_the_leaving_atom": 90}, {"atoms": "In6–O9", "group": "OH₂", "length_ang": 2.234, "bond_order": 0.3, "charge": -0.73, "hydrogen_bonds_accepted": 0, "angle_from_the_leaving_atom": 91}, {"atoms": "In6–O10", "group": "O(P)", "length_ang": 2.314, "bond_order": 0.28, "charge": -1.04, "hydrogen_bonds_accepted": 1, "angle_from_the_leaving_atom": 87}, {"atoms": "In6–O14", "group": "O(P)", "length_ang": 2.19, "bond_order": 0.37, "charge": -1.06, "hydrogen_bonds_accepted": 0, "angle_from_the_leaving_atom": 96}]}], "ways_into_side_wells": [{"from": "intermediate 1", "to": "intermediate 3", "point": "saddle 5", "what": "Between the two ends of its descents, In6–O14 forms.", "unstable_mode_per_cm": "72i", "that_mode_mostly_changes": ["In6–O14"], "free_energy_at_25_C_kJ_per_mol": {"ωB97M-V": -56.2, "PBE0-D3(BJ)": -50.3, "r²SCAN-D4": -61.6, "LC-ωPBE-D3(BJ)": -50.3, "ωB97M-V in C-PCM": -63.2}, "energy_without_thermal_terms_by_ωB97M-V_kJ_per_mol": -144.8, "centre": "In6", "centre's_charge": 1.56, "centre's_neighbours": [{"atoms": "In6–O5", "group": "O(Si), which leaves", "length_ang": 2.086, "bond_order": 0.47, "charge": -1.07, "hydrogen_bonds_accepted": 1}, {"atoms": "In6–O7", "group": "OH₂", "length_ang": 2.237, "bond_order": 0.31, "charge": -0.75, "hydrogen_bonds_accepted": 0, "angle_from_the_leaving_atom": 93}, {"atoms": "In6–O8", "group": "OH", "length_ang": 2.077, "bond_order": 0.54, "charge": -0.96, "hydrogen_bonds_accepted": 1, "angle_from_the_leaving_atom": 105}, {"atoms": "In6–O9", "group": "OH₂", "length_ang": 2.305, "bond_order": 0.25, "charge": -0.71, "hydrogen_bonds_accepted": 0, "angle_from_the_leaving_atom": 91}, {"atoms": "In6–O13", "group": "O(P)", "length_ang": 2.121, "bond_order": 0.43, "charge": -1.04, "hydrogen_bonds_accepted": 0, "angle_from_the_leaving_atom": 142}, {"atoms": "In6–O14", "group": "O(P)", "length_ang": 2.716, "bond_order": 0.13, "charge": -1.06, "hydrogen_bonds_accepted": 1, "angle_from_the_leaving_atom": 83}]}], "net_reaction": {"about": "That bond's reaction with the neutral reagent, between separate molecules in the continuum with no explicit water, each at 1 mol/L but for water, which is pure. Against eight measured equilibria, ωB97M-V's net reactions are 28 kJ/mol (109%) too favourable for the four in which HF replaces a borate's OH, and 6 (47%) off on average for the rest.", "smiles": "O=P(O)(O)O + O[Si](O)(O)[O][In-]([OH])([OH])[OH] >> O=P(O)(O)[O][In-]([OH])([OH])[OH] + O[Si](O)(O)O", "free_energy_at_25_C_kJ_per_mol": {"ωB97M-V": -43.6, "PBE0-D3(BJ)": -47.0, "r²SCAN-D4": -46.8, "LC-ωPBE-D3(BJ)": -45.3, "CCSD(T)": -42.7, "ωB97M-V in C-PCM": -42.7}, "energy_without_thermal_terms_by_ωB97M-V_kJ_per_mol": -52.1}, "other_saddles_or_held_points": {"about": "These are the structures' own B3LYP-D4 energies, with no thermal terms, above the reactants' complex. None is on the paths above.", "list": [{"between": ["intermediate 3", "an intermediate with the bond whole, and a new group other than water on the metal"], "is_a_saddle": true, "energy_kJ_per_mol": 30.2, "changing_bonds_ang": ["O–H 1.29", "O–H 1.39", "O–H 1.09", "O–H 1.15"]}, {"between": ["intermediate 1", "an intermediate with the bond whole, and a new group other than water on the metal"], "is_a_saddle": true, "energy_kJ_per_mol": 31.9, "changing_bonds_ang": ["O–H 1.22", "O–H 1.20", "O–H 1.07", "O–H 1.44"]}, {"between": ["the reactants' complex", "an intermediate with the bond whole, and a new group other than water on the metal"], "is_a_saddle": true, "energy_kJ_per_mol": 32.8, "changing_bonds_ang": ["In–O 2.96"]}, {"between": ["the products' complex", "an intermediate with the bond whole, and a new group other than water on the metal"], "is_a_saddle": true, "energy_kJ_per_mol": 34.4, "changing_bonds_ang": ["O–In 2.89"]}]}, "starts_in_the_search": 10745, "doubts": ["Some of these results are doubtful; see the notes after them."], "series": ["[M(OH)₃–OSi(OH)₃]⁻, in which what changes is the element M", "[In(OH)₃–OSi(OH)₃]⁻ with each etchant"], "structures_ang": {"the separate cluster": ["O 1.597 2.347 1.459", "Si 1.015 1.554 0.130", "O -0.502 2.087 -0.221", "O 2.081 2.113 -1.004", "O 1.033 -0.043 0.291", "In -0.517 -1.424 0.043", "O -0.209 -2.607 -1.619", "O -2.069 -0.060 -0.303", "O -0.639 -2.397 1.858", "H 1.148 2.174 2.299", "H -1.187 1.357 -0.302", "H 1.945 1.813 -1.915", "H 0.020 -3.505 -1.333", "H -2.497 -0.241 -1.154", "H -1.220 -3.168 1.772"], "the reactants' complex": ["O 2.606 1.660 0.285", "Si 1.128 2.110 -0.263", "O 0.903 3.607 0.396", "O 1.101 2.267 -1.895", "O -0.002 1.042 0.214", "In -0.631 -0.731 -0.898", "O -2.460 1.940 0.858", "O -1.363 -2.562 -2.153", "O -1.131 -1.917 0.754", "O 2.506 -0.784 1.406", "P 1.622 -0.922 2.646", "O 0.609 0.320 2.665", "O 0.699 -2.204 2.476", "O 2.324 -0.991 3.963", "O -2.795 0.015 -0.962", "O -0.245 0.187 -2.746", "O 1.433 -1.664 -0.795", "H 2.645 0.764 0.718", "H 0.164 4.132 0.055", "H 0.629 1.499 -2.350", "H -2.862 0.760 -0.299", "H -0.871 -2.697 -2.980", "H -1.910 -1.553 1.199", "H -0.052 -2.094 1.762", "H 0.308 0.588 1.740", "H -1.503 1.699 0.744", "H -1.288 -3.401 -1.667", "H 1.903 -1.353 0.048", "H 0.245 -0.411 -3.330", "H -2.684 1.679 1.764", "H 1.997 -1.387 -1.536", "H -3.026 0.400 -1.822"], "saddle 1": ["O -0.531 2.388 -1.813", "Si 0.975 1.792 -1.510", "O 2.070 2.992 -1.766", "O 1.408 0.654 -2.623", "O 1.018 1.172 -0.018", "In -0.293 -0.355 0.624", "O -1.937 0.544 -0.491", "O -1.481 -1.963 1.266", "O 2.820 1.233 1.912", "O 0.021 -1.408 -1.444", "P -1.134 -2.187 -2.090", "O -2.303 -1.137 -2.348", "O -1.683 -3.201 -0.987", "O -0.834 -2.935 -3.344", "O 1.625 -1.813 0.680", "O -1.630 1.278 2.377", "O 0.636 -0.134 2.719", "H -1.218 1.828 -1.350", "H 1.911 3.846 -1.339", "H 0.991 -0.212 -2.399", "H 1.615 -2.055 -0.265", "H -1.007 -2.486 1.930", "H 3.581 0.678 1.684", "H 2.261 1.275 1.085", "H -2.277 -0.406 -1.612", "H -2.682 0.761 0.087", "H -1.646 -2.794 -0.044", "H 2.451 -1.322 0.817", "H -2.535 0.962 2.524", "H -1.734 2.160 1.987", "H 1.506 0.337 2.604", "H 0.036 0.506 3.144"], "intermediate 1": ["O 2.421 1.498 0.863", "Si 2.173 0.416 -0.347", "O 3.628 -0.279 -0.689", "O 1.746 1.284 -1.686", "O 1.054 -0.683 0.008", "In -1.064 -0.538 0.165", "O 1.465 -3.023 1.190", "O -1.152 -2.547 1.227", "O -0.782 0.225 2.285", "O -1.415 1.508 -0.353", "P -0.834 2.840 0.193", "O 0.167 3.382 -0.958", "O 0.016 2.544 1.442", "O -1.876 3.905 0.375", "O -1.434 -1.349 -1.730", "O 0.116 0.028 -3.371", "O -3.307 -0.594 0.703", "H 1.583 1.945 1.166", "H 0.568 -0.609 -3.943", "H 1.174 0.806 -2.355", "H -0.494 -0.522 -2.786", "H -1.644 -3.209 0.713", "H -0.070 -0.251 2.743", "H -0.433 1.163 2.116", "H 0.791 2.679 -1.279", "H 1.471 -2.125 0.751", "H -0.215 -2.892 1.301", "H -3.473 -0.828 1.631", "H 4.004 -0.890 -0.039", "H -2.370 -1.264 -1.962", "H 1.903 -2.896 2.045", "H -3.718 0.279 0.581"], "saddle 2": ["O -1.991 1.063 -2.564", "Si -0.896 2.030 -1.839", "O -1.578 3.177 -0.886", "O -0.107 2.910 -2.983", "O 0.101 1.089 -0.949", "In -0.310 -0.941 -0.061", "O -1.712 -1.325 -1.577", "O 1.491 -1.750 -0.897", "O -0.915 2.507 1.709", "O 3.118 -0.198 0.444", "P 2.136 0.542 1.479", "O 1.624 1.840 0.766", "O 0.920 -0.400 1.643", "O 2.883 0.841 2.737", "O 1.365 -4.165 0.202", "O -0.805 -2.870 1.041", "O -1.922 0.039 1.239", "H -1.992 0.106 -2.227", "H -1.457 3.049 0.083", "H 0.211 2.438 -3.767", "H -2.509 -1.731 -1.204", "H -1.028 3.023 2.521", "H -0.036 -3.489 0.872", "H 2.595 -0.812 -0.173", "H 0.869 1.536 -0.169", "H 1.549 -3.304 -0.276", "H 0.055 2.387 1.580", "H 2.080 -4.259 0.850", "H -0.845 -2.745 2.003", "H 1.491 -1.700 -1.865", "H -2.762 0.159 0.765", "H -1.624 0.953 1.500"], "intermediate 2": ["O 0.360 -1.180 4.024", "Si -0.490 -0.650 2.725", "O -1.632 -1.767 2.430", "O -1.061 0.830 3.111", "O 0.424 -0.557 1.356", "In -0.283 -0.965 -0.778", "O -2.233 0.186 -0.343", "O -1.189 -1.068 -2.895", "O 1.557 -1.775 -1.384", "O 0.349 1.008 -1.256", "P 1.284 1.993 -0.512", "O 1.879 1.325 0.735", "O 2.491 2.304 -1.526", "O 0.592 3.308 -0.226", "O 3.344 -0.089 -2.374", "O -1.427 -2.575 -0.044", "O -1.655 2.457 1.001", "H 0.918 -0.544 4.496", "H -1.615 -2.167 1.497", "H -1.292 1.452 2.375", "H 3.314 -0.156 -3.340", "H -0.626 -1.556 -3.520", "H 1.458 -2.644 -1.800", "H 2.873 1.448 -1.884", "H 1.093 0.259 1.195", "H -2.876 -0.303 0.194", "H -2.050 -1.520 -2.918", "H -0.858 2.878 0.567", "H -0.910 -3.394 -0.096", "H -2.086 1.055 0.119", "H -2.315 3.157 1.114", "H 2.662 -0.752 -2.043"], "saddle 3": ["O 3.199 2.241 0.335", "Si 1.729 1.624 -0.057", "O 2.062 0.705 -1.370", "O 0.692 2.850 -0.317", "O 1.128 0.602 1.077", "In -0.991 -1.547 -0.170", "O -1.922 -3.348 -0.536", "O 0.897 -2.600 0.450", "O -1.233 -1.321 2.032", "O -2.542 -0.093 -0.231", "P -2.588 1.342 -0.831", "O -1.773 1.264 -2.223", "O -1.832 2.312 0.090", "O -3.991 1.776 -1.151", "O 3.176 -1.705 -0.568", "O -0.052 -0.691 -1.859", "O -1.135 1.292 2.395", "H 3.243 2.905 1.039", "H 1.265 0.144 -1.655", "H -0.293 2.659 -0.201", "H 3.483 -2.220 -1.329", "H 0.848 -3.552 0.267", "H -0.493 -1.703 2.531", "H -1.270 -0.352 2.284", "H -1.068 0.547 -2.205", "H -2.851 -3.191 -0.763", "H 1.754 -2.278 0.032", "H -1.502 1.748 1.576", "H 0.047 -1.356 -2.558", "H 2.929 -0.823 -0.933", "H -1.340 1.843 3.164", "H 0.423 0.927 1.684"], "the products' complex": ["O 4.720 0.727 -0.221", "Si 3.099 0.836 -0.422", "O 2.776 -0.257 -1.583", "O 2.716 2.373 -0.825", "O 2.333 0.438 0.986", "In -0.761 -1.427 0.012", "O -1.433 -3.388 -0.043", "O 1.124 -1.999 1.178", "O -1.763 -1.185 2.025", "O -0.208 0.645 0.376", "P -0.659 1.846 -0.519", "O -0.334 1.395 -2.030", "O 0.176 3.071 -0.226", "O -2.170 2.018 -0.397", "O -3.059 1.132 2.010", "O 0.287 -1.114 -1.825", "O -2.743 -0.597 -0.886", "H 5.160 1.404 0.314", "H 1.843 -0.618 -1.684", "H 1.797 2.702 -0.608", "H -2.739 1.542 1.162", "H 1.582 -2.760 0.785", "H -2.270 -0.317 2.066", "H -2.409 -1.886 2.206", "H -0.113 0.409 -2.104", "H -1.145 -3.801 -0.871", "H 1.768 -1.249 1.157", "H -3.516 -0.926 -0.400", "H 0.083 -1.765 -2.512", "H -2.757 1.728 2.713", "H -2.739 0.392 -0.758", "H 1.353 0.631 0.923"], "saddle 4": ["O -3.385 0.398 0.822", "Si -2.331 1.652 0.926", "O -2.103 2.317 -0.594", "O -3.138 2.731 1.878", "O -0.879 1.213 1.407", "In 0.051 -1.070 0.093", "O 2.652 -0.545 -2.892", "O -1.933 -1.620 -0.161", "O -0.267 -1.009 2.423", "O 2.116 1.525 -1.286", "P 2.390 1.238 0.199", "O 1.458 2.211 1.071", "O 3.813 1.450 0.628", "O 1.907 -0.217 0.529", "O -0.291 0.494 -1.562", "O 0.740 -3.149 0.868", "O 0.907 -2.156 -1.727", "H -2.944 -0.424 0.458", "H -2.887 2.562 -1.107", "H -2.713 3.585 2.046", "H 3.567 -0.837 -2.760", "H -2.104 -2.420 0.358", "H -0.606 -0.063 2.306", "H 1.391 -3.564 0.279", "H 0.498 1.871 1.183", "H 0.586 0.982 -1.594", "H 1.582 -1.581 -2.203", "H -0.959 1.185 -1.337", "H 0.219 -2.355 -2.382", "H 1.154 -3.123 1.747", "H 2.543 0.259 -2.309", "H -1.033 -1.540 2.693"], "intermediate 3": ["O -3.406 -0.553 -0.050", "Si -2.538 0.816 0.208", "O -2.191 1.608 -1.198", "O -3.549 1.768 1.086", "O -1.139 0.463 0.954", "In 0.232 -0.945 0.012", "O 1.669 -2.454 -0.866", "O -1.369 -2.222 -0.412", "O 0.811 -1.764 2.009", "O 0.225 0.477 -1.813", "P 1.572 1.145 -1.413", "O 1.323 2.686 -1.072", "O 2.629 1.097 -2.484", "O 1.944 0.416 -0.088", "O 0.086 2.849 1.263", "O 3.155 -1.520 -2.854", "O -0.769 -0.251 3.493", "H -2.784 -1.313 -0.242", "H -1.313 1.335 -1.565", "H -3.311 2.701 1.192", "H 2.215 -2.121 -1.644", "H -1.236 -2.671 -1.260", "H 1.753 -1.651 2.218", "H 0.296 -1.274 2.719", "H 0.855 2.815 -0.191", "H -0.318 1.939 1.245", "H 3.001 -0.537 -2.800", "H 0.727 2.832 1.989", "H -1.060 0.091 2.603", "H 2.807 -1.785 -3.719", "H 1.218 -3.257 -1.174", "H -1.535 -0.722 3.854"], "saddle 5": ["O -1.555 1.860 2.112", "Si -1.922 1.189 0.654", "O -1.350 2.140 -0.554", "O -3.570 1.276 0.525", "O -1.375 -0.323 0.537", "In 0.325 -1.134 -0.360", "O 1.697 0.254 0.733", "O 0.894 -2.714 0.862", "O -0.976 -2.501 -1.682", "O 1.929 1.429 -3.074", "P 1.016 0.241 -2.935", "O 0.905 -0.373 -4.430", "O 1.606 -0.891 -2.033", "O -0.385 0.516 -2.398", "O 0.615 0.557 3.197", "O -0.716 -1.787 2.875", "O 2.236 2.503 -0.611", "H -0.756 1.504 2.566", "H -0.950 1.633 -1.313", "H -4.089 0.896 1.249", "H 1.391 0.456 1.654", "H 0.594 -3.555 0.486", "H -1.718 -2.902 -1.198", "H -1.384 -1.992 -2.403", "H 0.329 -1.154 -4.482", "H 1.090 0.718 4.026", "H 0.206 -0.347 3.265", "H -0.085 -2.278 2.286", "H 3.162 2.764 -0.494", "H -1.230 -1.278 2.211", "H 1.890 1.121 0.274", "H 2.173 2.173 -1.548"]}, "notes_on_the_results": {"doubts": ["For intermediate 1: a further imaginary mode of 104i cm⁻¹ remained, though it was pushed along that mode and relaxed again."]}, "run_times": ["search by a learned potential (OrbMol-v2) plus a model of solvation (32 atoms): 1,327 s on 32 vCPUs (AMD EPYC).", "convergence of saddles, with the descents to their ends, by B3LYP-D4 in C-PCM water, in PySCF, 14 runs (32 atoms): 487 to 3,089 s each on 16 vCPUs (AMD EPYC, Intel Xeon).", "relaxation of the lowest candidates by B3LYP-D4 in C-PCM water, in PySCF, 12 runs (32 atoms): 315 to 1,024 s each on 16 vCPUs (AMD EPYC, Intel Xeon).", "search by a learned potential (OrbMol-v2) plus a model of solvation, 7 runs (14 to 32 atoms): 74 to 4,057 s each on 16 vCPUs (AMD EPYC, Intel Xeon).", "vibrations by B3LYP-D4 in C-PCM water, in PySCF, 15 runs (32 atoms): 1,152 to 2,458 s each on 32 vCPUs (AMD EPYC, Intel Xeon).", "def2-TZVPD single points in PySCF, in four functionals in SMD water, and in ωB97M-V also in C-PCM and a vacuum, 22 runs (32 atoms): 1,193 to 2,735 s each on 8 vCPUs (AMD EPYC, Intel Xeon).", "relaxation of the lowest candidates by B3LYP-D4 in C-PCM water, in PySCF, 3 runs (14 to 15 atoms): 195 to 249 s each on 8 vCPUs (AMD EPYC).", "vibrations by B3LYP-D4 in C-PCM water, in PySCF, 5 runs (14 to 17 atoms): 152 to 254 s each on 16 vCPUs (AMD EPYC, Intel Xeon).", "relaxation of the lowest candidates by B3LYP-D4 in C-PCM water, in PySCF, 4 runs (8 to 17 atoms): 57 to 276 s each on 4 vCPUs (AMD EPYC, Intel Xeon).", "def2-TZVPD single points in PySCF, in four functionals in SMD water, and in ωB97M-V also in C-PCM and a vacuum, 7 runs (8 to 17 atoms): 118 to 323 s each on 4 vCPUs (AMD EPYC, Intel Xeon).", "search by a learned potential (OrbMol-v2) plus a model of solvation, 2 runs (8 to 9 atoms): 161 to 208 s each on 4 vCPUs (AMD EPYC).", "vibrations by B3LYP-D4 in C-PCM water, in PySCF, 2 runs (8 to 9 atoms): 62 to 79 s each on 4 vCPUs (AMD EPYC)."]}